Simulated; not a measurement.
{"material": "amorphous SiO₂/largely crystalline HfO₂ with an oxide layer of 75% Mg and 25% Ge", "family": "dipole layers between amorphous silica and largely crystalline hafnia", "design": {"dopant": "Ge", "codopant": "Mg", "share": 75}, "added_cations_1e14_per_cm2": {"Ge": 1.81, "Mg": 5.44}, "method": "Learned potentials made this structure. NEP89 quenched the two films, and PET-MAD relaxed them, and then, with every mass set to 25 u, melted the middle of the stack at 5000 K, held it at 3200 K for 4.5 ps, cooled it to 1400 K in 9 ps and then to 100 K, and relaxed it. r²SCAN at 500 eV (PAW, Γ point, dipole correction) then relaxed it for up to 12 steps, towards 0.12 eV/Å. Atoms tagged 0 stayed where the potentials put them, and those tagged 2 moved as one body. The undoped stacks' and crystalline oxides' values were calculated beforehand in the DFT code, with the same PAW files. A threshold shift is the vacuum step of a blank, which is the same stack with a layer of HfO₂, less this stack's.", "check_against_measurements": "This method missed its check: for six elements, differences between mean shifts were 0.32 V off, where 0.25 was allowed and predicting no change gives 0.44. That supports a large change's direction, and not its size. The other quantities are unchecked. No measured shift was compared for Ge.", "limits": "There is no silicon channel, gate metal or fixed charge, and the layer was put at the interface by hand. The potentials have no explicit long-range electrostatics. PET-MAD's energies favour large dipoles more than r²SCAN's do, so it probably exaggerates differences between layers. The slab's free faces can set its gap. The melt's height is fixed by an assumed volume for each oxide, which the added thickness mostly repeats.", "note": "This is one small glass. Its step scatters from glass to glass by 0.6 to 1.2 V, depending on the layer, so only the mean of many is a prediction. A state's shares are as the DFT code divides it among the atoms, and another division would give other shares.", "zero_of_the_shifts": "The blank only adds HfO₂ to HfO₂, which should shift nothing, yet its vacuum step lies 0.26 ± 0.05 V from that of the stack with no layer, for an unknown cause. So the zero of these shifts is unsure by about that much, and those from the blank were mostly more negative than the measured ones.", "threshold_shift_of_all_cells_V": {"mean": -0.305, "standard_error": 0.086, "cells": 127, "mean_from_the_stack_with_no_layer": -0.042}, "r2SCAN": {"vacuum_step_hafnia_less_silica_eV": -1.782, "slab_gap_eV": 3.598, "highest_filled_state_shares": {"O": 0.94, "Si": 0.05, "Hf": 0.0, "Ge": 0.0, "Mg": 0.01}, "lowest_empty_state_shares": {"O": 0.59, "Si": 0.1, "Hf": 0.03, "Ge": 0.22, "Mg": 0.06}, "threshold_shift_V": 0.986, "largest_force_left_eV_per_angstrom": 0.067, "dopants": {"Ge": {"effective_coordination_number": 4.39, "oxygen_bond_angstrom": 1.791, "share_of_its_oxygens_on_Si": 0.78, "share_of_its_oxygens_on_Hf": 0.22}, "Mg": {"effective_coordination_number": 3.94, "oxygen_bond_angstrom": 1.996, "share_of_its_oxygens_on_Si": 0.45, "share_of_its_oxygens_on_Hf": 0.6}}, "Si_O_Si_bridges": 41, "oxygens_on_one_Si": 14, "O_O_bonds": 0}, "structure_from_the_learned_potentials": {"cell_angstrom": [10.5, 10.5, 28.0], "elements": "O Si O O Si O O O Si O O O Si Si O O Si O O Si Si Si O O O O O O O Si Si O O Si O Si Si O Si O O O O O O O Si O O Si O Si O Si O Si O O O Si O O O Si O O Si Si O O O O O O Hf O O Hf O Hf O Hf O O Hf O O O O O O Hf O O Hf Hf O O Hf O Hf O O O O O O Hf Hf Hf O Hf O Hf Hf O Hf O O O O Hf O O O Hf Hf O O Hf O O O Hf O O Hf O O O Hf O O O O O Ge Mg O Ge O Mg O Mg Mg O Mg O O O Mg O", "tags": "111010011110011110000000011011011100110100001000111110100110100100001011222122221211212122112121111122112111112221121122112212211222121112221221111111111111111111", "positions_angstrom": [[0.619, 7.31, 12.763], [6.952, 7.805, 11.957], [5.994, 6.19, 9.1], [5.727, 4.44, 7.285], [1.448, 6.144, 11.938], [9.86, 3.636, 5.886], [4.069, 10.345, 7.624], [7.189, 8.09, 10.38], [7.934, 9.992, 13.88], [6.8, 3.762, 9.578], [2.899, 5.878, 12.543], [3.89, 1.062, 5.282], [5.192, 7.603, 6.07], [3.087, 0.619, 11.185], [1.221, 4.299, 9.467], [3.322, 5.686, 8.989], [1.689, 5.722, 9.092], [2.062, 2.992, 5.634], [9.553, 6.292, 6.044], [6.739, 4.906, 8.443], [4.602, 10.347, 6.079], [10.162, 10.208, 6.512], [0.714, 2.523, 7.822], [4.682, 3.587, 5.198], [3.867, 2.398, 7.54], [5.792, 6.801, 12.433], [2.675, 1.797, 12.257], [0.279, 1.008, 5.714], [8.648, 2.009, 8.874], [8.433, 8.588, 9.397], [3.622, 2.554, 5.921], [1.376, 6.686, 10.42], [0.901, 2.674, 13.888], [3.642, 8.861, 11.262], [6.201, 0.14, 6.246], [4.479, 6.776, 8.913], [10.396, 3.815, 13.236], [0.431, 1.577, 10.295], [4.22, 1.172, 8.566], [3.205, 1.452, 9.802], [7.399, 4.626, 5.31], [4.439, 8.884, 5.372], [8.222, 4.952, 7.757], [5.248, 6.187, 5.275], [5.81, 1.387, 9.006], [1.017, 6.368, 7.751], [5.783, 4.693, 5.693], [9.318, 7.638, 8.379], [2.406, 8.186, 16.721], [7.751, 2.231, 12.569], [2.232, 9.725, 11.013], [2.281, 1.719, 13.917], [8.305, 0.974, 13.403], [8.778, 4.847, 6.21], [4.499, 10.297, 11.381], [7.301, 9.563, 6.749], [8.658, 9.953, 5.97], [9.065, 3.214, 12.513], [9.804, 4.847, 14.32], [10.303, 7.266, 7.135], [7.3, 1.738, 11.119], [10.142, 0.188, 8.066], [4.367, 7.405, 7.44], [7.176, 2.169, 9.558], [7.586, 9.566, 8.352], [0.325, 8.695, 6.481], [10.347, 1.604, 8.833], [0.586, 2.57, 6.206], [4.607, 5.126, 14.182], [6.732, 8.081, 6.347], [9.521, 8.955, 10.647], [4.194, 7.898, 10.097], [8.847, 9.302, 20.788], [5.347, 6.579, 20.987], [1.848, 8.054, 22.373], [5.516, 7.713, 17.383], [3.589, 1.658, 22.797], [0.094, 0.217, 21.267], [5.34, 4.05, 20.791], [0.094, 5.466, 21.274], [6.911, 9.17, 12.865], [5.349, 8.053, 22.378], [3.64, 5.187, 19.112], [5.18, 5.12, 17.023], [7.095, 0.215, 21.274], [1.85, 5.517, 17.27], [7.093, 1.655, 22.802], [3.643, 2.7, 18.539], [0.097, 9.349, 22.74], [1.845, 6.579, 20.985], [7.018, 10.258, 18.97], [8.809, 3.81, 18.727], [1.844, 1.33, 20.981], [0.208, 0.002, 19.16], [8.841, 2.802, 22.378], [1.92, 9.17, 18.526], [3.522, 7.896, 18.967], [7.202, 4.599, 15.357], [7.108, 1.002, 17.256], [5.157, 10.475, 17.043], [1.842, 2.801, 22.374], [7.1, 9.349, 22.75], [3.532, 8.284, 12.76], [8.899, 2.429, 16.913], [3.597, 6.909, 22.797], [3.581, 10.481, 19.12], [2.131, 0.193, 14.327], [5.372, 3.822, 18.611], [0.129, 1.317, 17.567], [3.594, 6.622, 17.38], [0.094, 1.654, 22.798], [3.595, 5.466, 21.272], [8.846, 6.58, 20.986], [3.459, 1.509, 16.952], [1.829, 3.996, 18.619], [8.844, 1.332, 20.985], [5.498, 3.625, 14.912], [0.218, 8.056, 18.444], [3.599, 9.352, 22.748], [0.098, 6.907, 22.801], [0.081, 5.138, 19.214], [9.014, 9.106, 18.705], [5.352, 9.3, 20.792], [5.345, 1.328, 20.988], [7.045, 5.105, 19.055], [8.848, 8.053, 22.375], [7.094, 5.465, 21.275], [7.302, 7.22, 15.332], [9.384, 9.204, 13.683], [3.594, 0.216, 21.271], [7.085, 4.098, 22.752], [1.851, 9.3, 20.787], [8.975, 10.495, 17.254], [5.341, 2.803, 22.376], [8.051, 7.577, 18.104], [1.862, 0.201, 17.149], [5.136, 9.232, 18.7], [8.836, 4.052, 20.794], [7.099, 6.905, 22.802], [1.842, 4.05, 20.791], [7.066, 6.213, 17.009], [0.087, 4.097, 22.748], [3.59, 4.1, 22.749], [4.241, 7.6, 14.993], [7.076, 2.525, 18.711], [7.165, 10.166, 15.302], [4.259, 6.685, 13.424], [8.05, 5.947, 14.085], [8.373, 7.026, 12.408], [9.733, 8.244, 12.25], [1.64, 2.667, 17.011], [5.922, 8.61, 15.588], [5.546, 2.462, 16.667], [2.651, 8.885, 14.82], [8.96, 3.906, 15.735], [8.974, 5.183, 17.191], [1.548, 3.024, 10.739], [0.762, 4.615, 12.101], [6.504, 2.852, 13.397], [3.489, 2.315, 14.918], [0.045, 6.319, 17.677], [0.033, 2.682, 18.985]]}, "structure_after_r2SCAN": {"cell_angstrom": [10.5, 10.5, 28.0], "elements": "O Si O O Si O O O Si O O O Si Si O O Si O O Si Si Si O O O O O O O Si Si O O Si O Si Si O Si O O O O O O O Si O O Si O Si O Si O Si O O O Si O O O Si O O Si Si O O O O O O Hf O O Hf O Hf O Hf O O Hf O O O O O O Hf O O Hf Hf O O Hf O Hf O O O O O O Hf Hf Hf O Hf O Hf Hf O Hf O O O O Hf O O O Hf Hf O O Hf O O O Hf O O Hf O O O Hf O O O O O Ge Mg O Ge O Mg O Mg Mg O Mg O O O Mg O", "tags": "111010011110011110000000011011011100110100001000111110100110100100001011222122221211212122112121111122112111112221121122112212211222121112221221111111111111111111", "positions_angstrom": [[0.564, 7.058, 12.728], [6.92, 7.581, 11.811], [5.979, 6.168, 9.105], [5.727, 4.44, 7.285], [1.374, 5.934, 11.836], [9.86, 3.636, 5.886], [4.069, 10.345, 7.624], [7.181, 8.004, 10.281], [7.941, 9.703, 13.746], [6.814, 3.751, 9.573], [2.84, 5.607, 12.366], [3.89, 1.062, 5.282], [5.192, 7.603, 6.07], [3.055, 0.511, 11.165], [1.304, 4.244, 9.436], [3.328, 5.686, 8.983], [1.701, 5.686, 9.052], [2.062, 2.992, 5.634], [9.553, 6.292, 6.044], [6.739, 4.906, 8.443], [4.602, 10.347, 6.079], [10.162, 10.208, 6.512], [0.714, 2.523, 7.822], [4.682, 3.587, 5.198], [3.867, 2.398, 7.54], [5.704, 6.617, 12.177], [2.642, 1.701, 12.203], [0.279, 1.008, 5.714], [8.66, 2.029, 8.819], [8.427, 8.568, 9.374], [3.622, 2.554, 5.921], [1.292, 6.611, 10.375], [0.874, 2.468, 13.833], [3.583, 8.762, 11.268], [6.201, 0.14, 6.246], [4.479, 6.776, 8.913], [10.401, 3.628, 13.186], [0.423, 1.564, 10.296], [4.22, 1.172, 8.566], [3.21, 1.386, 9.809], [7.399, 4.626, 5.31], [4.439, 8.884, 5.372], [8.222, 4.952, 7.757], [5.248, 6.187, 5.275], [5.805, 1.394, 8.988], [1.017, 6.368, 7.751], [5.783, 4.693, 5.693], [9.318, 7.638, 8.379], [2.292, 7.691, 16.404], [7.742, 1.938, 12.539], [2.193, 9.631, 10.961], [2.255, 1.519, 13.838], [8.41, 0.627, 13.19], [8.778, 4.847, 6.21], [4.437, 10.187, 11.478], [7.301, 9.563, 6.749], [8.658, 9.953, 5.97], [8.961, 3.039, 12.67], [9.892, 4.693, 14.279], [10.303, 7.266, 7.135], [7.345, 1.639, 11.032], [10.142, 0.188, 8.066], [4.367, 7.405, 7.44], [7.191, 2.16, 9.511], [7.586, 9.566, 8.352], [0.325, 8.695, 6.481], [10.347, 1.604, 8.833], [0.586, 2.57, 6.206], [4.681, 4.748, 13.79], [6.732, 8.081, 6.347], [9.492, 8.883, 10.659], [4.192, 7.897, 10.068], [8.829, 8.819, 20.466], [5.329, 6.096, 20.665], [1.83, 7.571, 22.051], [5.476, 7.215, 17.123], [3.571, 1.175, 22.475], [0.076, -0.266, 20.945], [5.322, 3.567, 20.469], [0.076, 4.983, 20.952], [6.88, 8.899, 12.774], [5.331, 7.57, 22.056], [3.64, 4.729, 18.785], [5.123, 4.619, 16.648], [7.077, -0.268, 20.952], [1.865, 5.007, 16.923], [7.075, 1.172, 22.48], [3.615, 2.227, 18.312], [0.079, 8.866, 22.418], [1.827, 6.096, 20.663], [6.975, 9.817, 18.664], [8.797, 3.36, 18.415], [1.826, 0.847, 20.659], [0.193, -0.474, 18.851], [8.823, 2.319, 22.056], [1.861, 8.684, 18.213], [3.469, 7.441, 18.628], [7.185, 4.266, 15.088], [7.111, 0.575, 16.993], [5.091, 9.935, 16.696], [1.824, 2.318, 22.052], [7.082, 8.866, 22.428], [3.421, 8.037, 12.688], [8.862, 1.988, 16.603], [3.579, 6.426, 22.475], [3.563, 10.031, 18.785], [2.146, -0.031, 14.179], [5.356, 3.348, 18.311], [0.107, 0.848, 17.263], [3.554, 6.182, 17.021], [0.076, 1.172, 22.476], [3.577, 4.983, 20.95], [8.828, 6.097, 20.664], [3.459, 1.006, 16.76], [1.825, 3.525, 18.309], [8.826, 0.849, 20.663], [5.407, 3.307, 14.785], [0.164, 7.567, 18.112], [3.581, 8.869, 22.427], [0.08, 6.424, 22.479], [0.093, 4.683, 18.884], [8.989, 8.634, 18.399], [5.334, 8.817, 20.47], [5.327, 0.845, 20.666], [6.986, 4.662, 18.728], [8.83, 7.57, 22.053], [7.076, 4.982, 20.953], [7.28, 6.898, 15.101], [9.351, 8.858, 13.661], [3.576, -0.267, 20.949], [7.067, 3.615, 22.43], [1.833, 8.818, 20.466], [8.968, 10.04, 16.967], [5.323, 2.32, 22.055], [7.956, 7.152, 17.854], [1.83, -0.29, 16.857], [5.107, 8.753, 18.393], [8.818, 3.569, 20.472], [7.081, 6.422, 22.481], [1.824, 3.567, 20.469], [7.026, 5.786, 16.724], [0.069, 3.614, 22.426], [3.572, 3.618, 22.427], [4.215, 7.167, 14.819], [7.096, 2.09, 18.471], [7.138, 9.898, 15.129], [4.236, 6.356, 13.212], [8.095, 5.644, 13.884], [8.339, 6.773, 12.223], [9.703, 8.004, 12.17], [1.642, 2.171, 16.746], [5.884, 8.272, 15.365], [5.521, 1.994, 16.504], [2.598, 8.573, 14.599], [8.895, 3.49, 15.438], [8.939, 4.755, 16.923], [1.657, 2.937, 10.668], [0.677, 4.41, 11.986], [6.449, 2.329, 13.41], [3.493, 2.07, 14.795], [0.08, 5.832, 17.293], [-0.001, 2.211, 18.675]]}, "run_times": ["melt and quench of 2 cells with the learned potential PET-MAD, 64 runs (162 atoms): 1,965 to 5,062 s each on 4 vCPUs (AMD EPYC, Intel Xeon).", "r²SCAN relaxation, 128 runs (162 atoms): 95 to 1,274 s each on 16 vCPUs (AMD EPYC, Intel Xeon).", "HSE06 single point, 3 runs (162 atoms): 422 to 584 s each on 16 vCPUs (AMD EPYC)."]}